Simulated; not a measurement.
{"step": "Al(CH3CH(CH2)CH3)(acac)* → Al(CH3CH(CH2)CH3)* + acac*", "abbreviations": {"CH3CH(CH2)CH3": "isobutyl, C4H9", "acac": "acetylacetonate, C5H7O2"}, "face": "NiAl(100)", "about": "Part of a network of reactions for the thermal atomic layer deposition of NiAl on itself. The slab was cut from the crystal at rev-vdW-DF2's lattice (a = 2.881 Å), and is 8.6 Å thick, with its lowest 57% of atoms held and Al outermost. In rev-vdW-DF2 its surface energy is 26% above that of the lowest face that was tried, (110), at chemical potentials midway between those of the film's equilibria with its two neighbouring solids. In rev-vdW-DF2's tests of this slab with Cl, CO and an adatom, a finer k-mesh than the energies' moved an energy of adsorption by up to 0.02 eV (1.4%), a wider cell (where the site was the same) by 0.007 eV (0.4%), and more held layers by 0.03 eV (1.9%), where the percentages are of those energies' mean size.", "method": "Plane-wave PAW DFT in our DFT code. rev-vdW-DF2 made the structures and vibrations, from starts that learned potentials proposed, and r²SCAN+rVV10, optB88-vdW and RPBE are single points on those structures. optB88-vdW is close kin to rev-vdW-DF2, so their agreement shows little, and RPBE has no dispersion, so it binds large fragments too weakly. A star marks what is adsorbed. Each fragment is alone in its cell on a clean face, where a film that grows is crowded and rough. Energies are electronic, with no zero-point energy unless they say so. The slab is Al72Ni54, with its lowest 72 atoms held, in a cell of 1.49 nm² by 30 Å, with a dipole correction. Its k-mesh is 2×2 shifted for structures and 3×3 shifted for energies, which are extrapolated from a Gaussian smearing of 0.2 eV. Each energy had a search for lower electronic states. rev-vdW-DF2's also tested for a magnet, and the other methods have spin only where it found one. Wavenumbers are with the slab held still, so by the reduced mass the stretch of a bond to one of its atoms is too low, by up to about half where that atom is much the lighter. Reactants and products are each at their lowest found, and apart, from runs that aren't among those timed here. Atoms count as bonded within 1.22 times the sum of their covalent radii plus 0.1 Å, and hollows of different stacking aren't told apart.", "search": "The learned potential PET-MAD began 32 scans, and refined the lowest, which it also tried at 24 other places. Another learned potential climbed from 32 copies of the lowest tops. DFT tried 3 of the lowest paths, and a lower one may exist. Moves between sites and conformers are taken to be faster than the step. One calculator jumped between all these structures, which is the likely cause of any warning on its trajectory's energy.", "known_errors": ["Against 15 barriers of small molecules on Ru, Rh, Ir and NiAl, derived from measurements (three are those of functionals that match molecular beams, one of them RPBE), the mean absolute error was 0.41 eV (46% of the mean size) in rev-vdW-DF2, 0.50 (55%) in r²SCAN+rVV10, 0.35 (39%) in optB88-vdW and 0.16 (18%) in RPBE. On average rev-vdW-DF2 put the 7 from the gas 0.56 eV (77%) too low, the 5 splittings on the surface 0.29 eV (31%) too low and the 3 recombinations 0.28 eV (22%) too high. In rev-vdW-DF2, 29 differences between them of over 0.2 eV (0.87 on average) were 58% off, and 86% had the right sign. So rev-vdW-DF2 missed our pass mark (0.2 eV and 25%, with differences under 50% off and 85% right in sign). RPBE met it. Trends between faces are barely tested. No measured case had a halogen, a precursor or a large ligand, or was on Mo or a silicide.", "In all 26 whole reactions that were checked against tabulated enthalpies (of metal halides, carbonyls and RuO₄), all four methods put the way from the gaseous precursor to the film too far uphill, by a mean 1.6 to 1.9 eV a molecule (47% to 57% of the mean size). Their spread doesn't show this error, and how it's shared among the steps is unknown.", "A random 162 steps were searched again on PET-MAD alone, about three times as hard and from another seed. In rev-vdW-DF2 its top was over 0.1 eV lower (about 14% of a typical barrier) in 24, and that much higher in 11. Only 10 of the lower ones were converged saddles that lead to the products, and those were at most 0.5 eV lower.", "As a test of the program alone, VASP made r²SCAN+rVV10 single points on the same structures for 1099 steps of smaller fragments without spin. Its barriers differed from our DFT code's by a mean 0.004 eV (0.6% of their mean size), and by at most 0.03."], "outcome": "The top is a saddle that was converged on DFT's forces, with a negative curvature along its mode. DFT relaxations from its two sides gave the structures before and after it. Those could stop at 0.05 eV/Å, so either may be a shelf and no true minimum.", "top_above_the_reactants_eV": {"rev-vdW-DF2": 0.9, "r²SCAN+rVV10": 1.1, "optB88-vdW": 0.99, "RPBE": 0.73, "range": "0.37 eV, 40% of their mean size (0.20 eV without RPBE)"}, "reaction_energy_eV": {"rev-vdW-DF2": 0.02, "r²SCAN+rVV10": 0.25, "optB88-vdW": 0.06, "RPBE": -0.21, "range": "0.46 eV, 341% of their mean size (0.23 eV without RPBE)", "signs": "differ, but only by RPBE's"}, "rates": {"about": "By transition-state theory, at kT/h over the highest in free energy of the top and the two sides, with no tunnelling, diffusion or count of equivalent paths. Where two fragments meet, a constant is per site, and is to be multiplied by both coverages. The adsorbate's atoms vibrate harmonically on a rigid slab, with imaginary modes and those under 50 cm⁻¹ raised to that, which understates the entropy of what is loosely bound.", "°C": [200, 300, 400], "forward": {"rev-vdW-DF2_zero_point_change_to_the_top_eV": 0.01, "rev-vdW-DF2_prefactor_over_the_top_at_300_°C_per_s": "2.7e+13", "log10_rate_constant_per_s": {"rev-vdW-DF2": [3.7, 5.4, 6.7], "r²SCAN+rVV10": [1.5, 3.6, 5.1], "optB88-vdW": [2.8, 4.7, 6.0], "RPBE": [5.5, 6.9, 7.9], "range": [4.0, 3.3, 2.8], "range_without_RPBE": [2.2, 1.8, 1.6]}}, "backward": {"rev-vdW-DF2_zero_point_change_to_the_top_eV": 0.04, "rev-vdW-DF2_prefactor_over_the_top_at_300_°C_per_s": "2.2e+13", "log10_rate_constant_per_s": {"rev-vdW-DF2": [3.6, 5.3, 6.5], "r²SCAN+rVV10": [3.8, 5.5, 6.7], "optB88-vdW": [3.1, 4.9, 6.2], "RPBE": [2.9, 4.7, 6.0], "range": [0.9, 0.8, 0.7], "range_without_RPBE": [0.7, 0.6, 0.5]}}}, "in_rev-vdW-DF2": {"apart": {"Al(CH3CH(CH2)CH3)(acac)*": "C to 1 Al (×2); O to 1 Al (×2)", "Al(CH3CH(CH2)CH3)*": "Al to 4 Al", "acac*": "C to 1 Al (×3); O to 2 Al (×2)"}, "along_the_path": {"before": {"eV_against_the_top_on_the_structures_mesh": -0.67, "parting_Al1–O28_Å": 1.88, "bonded": "Al to 3 Al; O to 1 Al (×2); C to 1 Al"}, "top": {"eV_against_the_top_on_the_structures_mesh": 0.0, "parting_Al1–O28_Å": 2.81, "bonded": "Al to 2 Al; O to 1 Al; C to 1 Al (×2); O to 2 Al"}, "after": {"eV_against_the_top_on_the_structures_mesh": -0.81, "parting_Al1–O28_Å": 4.76, "bonded": "Al to 4 Al; O to 1 Al; C to 1 Al (×2); O to 2 Al"}}, "at_the_top": {"bonds_to_the_slab_Å": {"Al1–Al(s)": [2.56, 2.59], "O20–Al(s)": [1.89], "C21–Al(s)": [2.23], "C23–Al(s)": [2.13], "O28–Al(s)": [1.83, 2.09]}, "own_bonds_Å": {"Al1–C2": 1.98, "C2–C5": 1.54, "C5–C7": 1.53, "C5–C11": 1.53, "C15–C19": 1.5, "C19–O20": 1.3, "C19–C21": 1.42, "C21–C23": 1.53, "C23–C24": 1.52, "C23–O28": 1.5}, "bader_charge_e": "not given, as its basins were doubtful", "work_function_eV": {"clean": 4.24, "with_it": 3.82}, "largest_move_of_a_slab_atom_Å": 0.24, "wavenumbers_cm-1": "7i 32 46 70 92 99 111 111 132 138 155 166 194 221 236 240 255 266 268 287 344 351 377 412 414 473 501 532 583 614 627 697 720 802 834 891 900 930 934 937 981 989 996 1001 1045 1058 1101 1143 1151 1185 1186 1298 1306 1337 1344 1346 1364 1370 1382 1392 1411 1420 1427 1430 1437 1443 1449 1451 2882 2901 2906 2918 2922 2926 2935 2968 2974 2980 2986 2989 2992 2997 3020 3036", "structure_Å": "Al1 0.00 0.00 2.11; C2 -0.18 0.31 4.06; H3 0.55 -0.37 4.55; H4 0.18 1.33 4.26; C5 -1.57 0.10 4.69; H6 -2.28 0.79 4.19; C7 -2.07 -1.33 4.50; H8 -3.06 -1.47 4.96; H9 -1.38 -2.05 4.96; H10 -2.16 -1.58 3.43; C11 -1.56 0.48 6.18; H12 -0.87 -0.18 6.74; H13 -1.23 1.52 6.33; H14 -2.56 0.37 6.63; C15 -5.27 0.87 3.29; H16 -5.81 0.00 2.88; H17 -5.96 1.69 3.50; H18 -4.80 0.55 4.24; C19 -4.17 1.28 2.35; O20 -3.52 0.31 1.78; C21 -3.94 2.65 2.04; H22 -4.57 3.34 2.61; C23 -2.56 3.24 1.75; C24 -1.96 3.85 3.01; H25 -1.86 3.10 3.82; H26 -0.96 4.26 2.80; H27 -2.58 4.67 3.38; O28 -1.66 2.12 1.32; Al(s) 1.41 0.60 0.05; Al(s) -0.71 -1.48 0.10; Al(s) -2.59 0.65 0.18; Al(s) -4.80 2.60 -0.01; Al(s) -2.70 4.54 0.07; Al(s) -0.61 2.57 -0.11"}}, "notes": ["Whatever has over nine atoms other than H is in a wider cell than the rest. Each energy is taken against its own cell's clean slab."], "run_times": ["a search for a fragment's poses with the learned potential PET-MAD (154 atoms): 1,925 s on 16 vCPUs (Intel Xeon).", "a search for a step's saddles with the learned potential PET-MAD (154 atoms): 910 s on 16 vCPUs (AMD EPYC).", "rev-vdW-DF2 search for a saddle and its ends in our DFT code, with the learned potential PET-MAD choosing the steps (154 atoms): 1,785 s on 16 vCPUs (AMD EPYC).", "rev-vdW-DF2 relaxation of a slab in our DFT code (126 atoms): 69 s on 16 vCPUs (Intel Xeon).", "rev-vdW-DF2 single point on a slab in our DFT code, with a search for lower electronic states, 3 runs (126 to 154 atoms): 56 to 1,028 s each on 16 vCPUs (Intel Xeon).", "r²SCAN+rVV10 single point on a slab in our DFT code, with a search for lower electronic states, 2 runs (126 to 154 atoms): 315 to 351 s each on 16 vCPUs (AMD EPYC).", "optB88-vdW single point on a slab in our DFT code, with a search for lower electronic states, 2 runs (126 to 154 atoms): 125 to 435 s each on 16 vCPUs (AMD EPYC, Intel Xeon).", "RPBE single point on a slab in our DFT code, with a search for lower electronic states, 2 runs (126 to 154 atoms): 70 to 76 s each on 16 vCPUs (AMD EPYC).", "searches for saddles and their ends with a learned potential, and not DFT (154 atoms): 30 s on one shared H100.", "rev-vdW-DF2 force constants of an adsorbate by finite differences in our DFT code, 5 runs (154 atoms): 1,427 to 2,344 s each on 16 vCPUs (AMD EPYC, Intel Xeon)."]}